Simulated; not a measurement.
{"material": "amorphous Ti₀.₇Zn₀.₃O₁.₂₄N₀.₃₁ on GaN", "family": "amorphous insulators on GaN and silicon carbide", "design": {"channel": "GaN", "host": "Ti", "guest": "Zn", "share": 0.3, "nitrogen": 0.2}, "what": "one periodic stack of amorphous Ti₀.₇Zn₀.₃O₁.₂₄N₀.₃₁ and GaN(0001), with two interfaces", "formula": "Ga120Ti33Zn14H18N136O65", "method": "Quenched from the melt with the learned potential PET-MAD, and partly relaxed in r²SCAN with the channel's inner planes held. The barriers use this stack's line-up, HSE06 edges for the channel, and dielectric-dependent PBE0 edges for the vibrating glass. The channel is two mirrored halves, whose backs are capped with hydrogen and face each other across a gap.", "check_against_measurements": {"summary": "Barriers for holes were compared with 18 photoemission values from three groups, mostly of simple oxides on GaN. A change of insulator within one group's values was 0.63 eV off, against 1.03 eV for predicting no change, but among the metal oxides alone it was hardly better than predicting no change. Barriers for electrons failed the same check (1.6 eV off, no better than no change), and oxynitrides, the interface's own dipole and the other properties are unchecked.", "properties": {"barrier for holes": {"bar": "missed, with an error in a change of 0.63 eV, where 0.5 was allowed and predicting no change gives 1.03", "least_change_taken_as_resolved": "0.65 eV"}}, "failed": {"barrier for electrons": "an error in a change of 1.63 eV, against a bar of 0.50 and 1.60 for predicting no change"}}, "known_limit": "Against 12 measured cases on GaN and SiC, ten of this method's conduction edges were within about 0.8 eV, as often high as low. MgO's was about 3 eV too low, and that of an oxide of Al and Ti 1.5 eV too high. So a change in the barrier for electrons between insulators was no better than predicting none.", "caveats": ["By our own rule, a cell is partly crystallised if its cations' strongest Bragg peak is over half a perfect crystal's. Glassy ones have 0.15 to 0.4 of it, and some lie between.", "The hybrid's gaps of these glasses can miss those of real films by about 2 eV either way. Silica's is 9.9 eV against a measured 8.9 (Afanas'ev and Stesmans, 2000), and MgO's barriers on GaN are 2.3 eV for holes and 0.1 for electrons, against a measured 1.2 and 2.8 (Supardan and colleagues, 2019)."], "against_photoemission": "This very pair wasn't compared. In the check's TiO₂ on GaN, the insulator's conduction edge over the channel's valence edge is 0.53 eV above one group's measured value, and the barrier for holes is 0.34 eV above one group's measured value. Nitrogen moves the valence edge, and this design may miss by another amount.", "quench_ps": 14.1, "partly_crystallised": false, "strongest_bragg_peak_of_the_cations": 0.249, "barriers_ev": {"electrons": 0.575, "holes": -0.143}, "r2scan_gap_at_one_k_point_ev": 2.094, "largest_force_left_ev_angstrom": 0.097, "structure_from_learned_potential": {"lattice_angstrom": [[9.567, 5.524, 0.0], [-9.567, 5.524, 0.0], [0.0, 0.0, 45.874]], "sites_fractional": [["Ga", 0.9995, 0.4986, 0.6112], ["Ga", 0.1678, 0.8365, 0.6109], ["Ga", 1.0, 0.999, 0.6121], ["Ga", 0.1678, 0.334, 0.6107], ["Ga", 0.336, 0.6647, 0.6117], ["Ga", 0.3384, 0.1689, 0.6117], ["Ga", 0.5019, 0.5004, 0.612], ["Ga", 0.6687, 0.8328, 0.6112], ["Ga", 0.5028, 0.0022, 0.6099], ["Ga", 0.6707, 0.3333, 0.6112], ["Ga", 0.8333, 0.6688, 0.6108], ["Ga", 0.8337, 0.1656, 0.61], ["N", 0.1683, 0.6674, 0.599], ["N", 0.3354, 0.0012, 0.5972], ["N", 0.1684, 0.1658, 0.5988], ["N", 0.3349, 0.4981, 0.597], ["N", 0.5018, 0.8338, 0.5982], ["N", 0.5044, 0.3351, 0.5977], ["N", 0.6659, 0.6666, 0.5971], ["N", 0.8349, 0.9996, 0.5972], ["N", 0.6693, 0.1677, 0.5965], ["N", 0.8352, 0.5017, 0.5973], ["N", 0.0008, 0.8344, 0.5971], ["N", 0.0002, 0.3329, 0.5972], ["Ga", 0.167, 0.6668, 0.5554], ["Ga", 0.3336, 0.0004, 0.5548], ["Ga", 0.1668, 0.1663, 0.5554], ["Ga", 0.3339, 0.4997, 0.5548], ["Ga", 0.5005, 0.8333, 0.5551], ["Ga", 0.5007, 0.3338, 0.5551], ["Ga", 0.6663, 0.6664, 0.5548], ["Ga", 0.8337, 0.9997, 0.5548], ["Ga", 0.6672, 0.1672, 0.5544], ["Ga", 0.8334, 0.5001, 0.5549], ["Ga", 0.9999, 0.8336, 0.5548], ["Ga", 0.0, 0.3333, 0.5547], ["N", 0.0, 0.5, 0.5411], ["N", 0.1667, 0.8333, 0.5411], ["N", 0.0, 0.0, 0.5411], ["N", 0.1667, 0.3333, 0.5411], ["N", 0.3333, 0.6667, 0.5411], ["N", 0.3333, 0.1667, 0.5411], ["N", 0.5, 0.5, 0.5411], ["N", 0.6667, 0.8333, 0.5411], ["N", 0.5, 0.0, 0.5411], ["N", 0.6667, 0.3333, 0.5411], ["N", 0.8333, 0.6667, 0.5411], ["N", 0.8333, 0.1667, 0.5411], ["Ga", 0.0, 0.5, 0.4984], ["Ga", 0.1667, 0.8333, 0.4984], ["Ga", 0.0, 0.0, 0.4984], ["Ga", 0.1667, 0.3333, 0.4984], ["Ga", 0.3333, 0.6667, 0.4984], ["Ga", 0.3333, 0.1667, 0.4984], ["Ga", 0.5, 0.5, 0.4984], ["Ga", 0.6667, 0.8333, 0.4984], ["Ga", 0.5, 0.0, 0.4984], ["Ga", 0.6667, 0.3333, 0.4984], ["Ga", 0.8333, 0.6667, 0.4984], ["Ga", 0.8333, 0.1667, 0.4984], ["N", 0.1667, 0.6667, 0.4844], ["N", 0.3333, 1.0, 0.4844], ["N", 0.1667, 0.1667, 0.4844], ["N", 0.3333, 0.5, 0.4844], ["N", 0.5, 0.8333, 0.4844], ["N", 0.5, 0.3333, 0.4844], ["N", 0.6667, 0.6667, 0.4844], ["N", 0.8333, 1.0, 0.4844], ["N", 0.6667, 0.1667, 0.4844], ["N", 0.8333, 0.5, 0.4844], ["N", 0.0, 0.8333, 0.4844], ["N", 1.0, 0.3333, 0.4844], ["Ga", 0.1667, 0.6667, 0.4418], ["Ga", 0.3333, 1.0, 0.4418], ["Ga", 0.1667, 0.1667, 0.4418], ["Ga", 0.3333, 0.5, 0.4418], ["Ga", 0.5, 0.8333, 0.4418], ["Ga", 0.5, 0.3333, 0.4418], ["Ga", 0.6667, 0.6667, 0.4418], ["Ga", 0.8333, 1.0, 0.4418], ["Ga", 0.6667, 0.1667, 0.4418], ["Ga", 0.8333, 0.5, 0.4418], ["Ga", 0.0, 0.8333, 0.4418], ["Ga", 1.0, 0.3333, 0.4418], ["N", 0.0, 0.5, 0.4278], ["N", 0.1667, 0.8333, 0.4278], ["N", 0.0, 0.0, 0.4278], ["N", 0.1667, 0.3333, 0.4278], ["N", 0.3333, 0.6667, 0.4278], ["N", 0.3333, 0.1667, 0.4278], ["N", 0.5, 0.5, 0.4278], ["N", 0.6667, 0.8333, 0.4278], ["N", 0.5, 0.0, 0.4278], ["N", 0.6667, 0.3333, 0.4278], ["N", 0.8333, 0.6667, 0.4278], ["N", 0.8333, 0.1667, 0.4278], ["Ga", 0.0, 0.5, 0.3852], ["Ga", 0.1667, 0.8333, 0.3852], ["Ga", 0.0, 0.0, 0.3852], ["Ga", 0.1667, 0.3333, 0.3852], ["Ga", 0.3333, 0.6667, 0.3852], ["Ga", 0.3333, 0.1667, 0.3852], ["Ga", 0.5, 0.5, 0.3852], ["Ga", 0.6667, 0.8333, 0.3852], ["Ga", 0.5, 0.0, 0.3852], ["Ga", 0.6667, 0.3333, 0.3852], ["Ga", 0.8333, 0.6667, 0.3852], ["Ga", 0.8333, 0.1667, 0.3852], ["N", 0.1667, 0.6667, 0.3712], ["N", 0.3333, 1.0, 0.3712], ["N", 0.1667, 0.1667, 0.3712], ["N", 0.3333, 0.5, 0.3712], ["N", 0.5, 0.8333, 0.3712], ["N", 0.5, 0.3333, 0.3712], ["N", 0.6667, 0.6667, 0.3712], ["N", 0.8333, 1.0, 0.3712], ["N", 0.6667, 0.1667, 0.3712], ["N", 0.8333, 0.5, 0.3712], ["N", 0.0, 0.8333, 0.3712], ["N", 1.0, 0.3333, 0.3712], ["H", 0.3333, 1.0, 0.349], ["H", 0.1667, 0.1667, 0.349], ["H", 0.3333, 0.5, 0.349], ["H", 0.5, 0.8333, 0.349], ["H", 0.6667, 0.6667, 0.349], ["H", 0.6667, 0.1667, 0.349], ["H", 0.8333, 0.5, 0.349], ["H", 0.0, 0.8333, 0.349], ["H", 1.0, 0.3333, 0.349], ["Ga", 0.9948, 0.4972, 0.9977], ["Ga", 0.1632, 0.8315, 0.0005], ["Ga", 0.9968, 0.0001, 0.0022], ["Ga", 0.1667, 0.3349, 0.0002], ["Ga", 0.335, 0.6717, 0.9983], ["Ga", 0.3305, 0.1633, 0.9993], ["Ga", 0.4993, 0.5006, 0.999], ["Ga", 0.6648, 0.8343, 0.0016], ["Ga", 0.5036, 0.9999, 0.0031], ["Ga", 0.6608, 0.3324, 0.998], ["Ga", 0.829, 0.6672, 0.0012], ["Ga", 0.833, 0.1696, 0.0017], ["N", 0.1635, 0.664, 0.0123], ["N", 0.3317, 0.9967, 0.0142], ["N", 0.1665, 0.1676, 0.0141], ["N", 0.3343, 0.5042, 0.0127], ["N", 0.4992, 0.8321, 0.0155], ["N", 0.4953, 0.3319, 0.0132], ["N", 0.6628, 0.6666, 0.0146], ["N", 0.8311, 0.0016, 0.0145], ["N", 0.6676, 0.1717, 0.015], ["N", 0.828, 0.4986, 0.0134], ["N", 0.9975, 0.8329, 0.0149], ["N", 0.0014, 0.3363, 0.0141], ["Ga", 0.1662, 0.6657, 0.0557], ["Ga", 0.3328, 0.9997, 0.0568], ["Ga", 0.1675, 0.1674, 0.0566], ["Ga", 0.3342, 0.5012, 0.0559], ["Ga", 0.4996, 0.8325, 0.0573], ["Ga", 0.4999, 0.3333, 0.056], ["Ga", 0.666, 0.6662, 0.0568], ["Ga", 0.8329, 0.0003, 0.0571], ["Ga", 0.6672, 0.1683, 0.057], ["Ga", 0.8326, 0.4992, 0.056], ["Ga", 0.9997, 0.8329, 0.0571], ["Ga", 0.0007, 0.3345, 0.0565], ["N", 0.0, 0.5, 0.0706], ["N", 0.1667, 0.8333, 0.0706], ["N", 0.0, 0.0, 0.0706], ["N", 0.1667, 0.3333, 0.0706], ["N", 0.3333, 0.6667, 0.0706], ["N", 0.3333, 0.1667, 0.0706], ["N", 0.5, 0.5, 0.0706], ["N", 0.6667, 0.8333, 0.0706], ["N", 0.5, 0.0, 0.0706], ["N", 0.6667, 0.3333, 0.0706], ["N", 0.8333, 0.6667, 0.0706], ["N", 0.8333, 0.1667, 0.0706], ["Ga", 0.0, 0.5, 0.1132], ["Ga", 0.1667, 0.8333, 0.1132], ["Ga", 0.0, 0.0, 0.1132], ["Ga", 0.1667, 0.3333, 0.1132], ["Ga", 0.3333, 0.6667, 0.1132], ["Ga", 0.3333, 0.1667, 0.1132], ["Ga", 0.5, 0.5, 0.1132], ["Ga", 0.6667, 0.8333, 0.1132], ["Ga", 0.5, 0.0, 0.1132], ["Ga", 0.6667, 0.3333, 0.1132], ["Ga", 0.8333, 0.6667, 0.1132], ["Ga", 0.8333, 0.1667, 0.1132], ["N", 0.1667, 0.6667, 0.1272], ["N", 0.3333, 1.0, 0.1272], ["N", 0.1667, 0.1667, 0.1272], ["N", 0.3333, 0.5, 0.1272], ["N", 0.5, 0.8333, 0.1272], ["N", 0.5, 0.3333, 0.1272], ["N", 0.6667, 0.6667, 0.1272], ["N", 0.8333, 1.0, 0.1272], ["N", 0.6667, 0.1667, 0.1272], ["N", 0.8333, 0.5, 0.1272], ["N", 0.0, 0.8333, 0.1272], ["N", 1.0, 0.3333, 0.1272], ["Ga", 0.1667, 0.6667, 0.1698], ["Ga", 0.3333, 1.0, 0.1698], ["Ga", 0.1667, 0.1667, 0.1698], ["Ga", 0.3333, 0.5, 0.1698], ["Ga", 0.5, 0.8333, 0.1698], ["Ga", 0.5, 0.3333, 0.1698], ["Ga", 0.6667, 0.6667, 0.1698], ["Ga", 0.8333, 1.0, 0.1698], ["Ga", 0.6667, 0.1667, 0.1698], ["Ga", 0.8333, 0.5, 0.1698], ["Ga", 0.0, 0.8333, 0.1698], ["Ga", 1.0, 0.3333, 0.1698], ["N", 0.0, 0.5, 0.1838], ["N", 0.1667, 0.8333, 0.1838], ["N", 0.0, 0.0, 0.1838], ["N", 0.1667, 0.3333, 0.1838], ["N", 0.3333, 0.6667, 0.1838], ["N", 0.3333, 0.1667, 0.1838], ["N", 0.5, 0.5, 0.1838], ["N", 0.6667, 0.8333, 0.1838], ["N", 0.5, 0.0, 0.1838], ["N", 0.6667, 0.3333, 0.1838], ["N", 0.8333, 0.6667, 0.1838], ["N", 0.8333, 0.1667, 0.1838], ["Ga", 0.0, 0.5, 0.2265], ["Ga", 0.1667, 0.8333, 0.2265], ["Ga", 0.0, 0.0, 0.2265], ["Ga", 0.1667, 0.3333, 0.2265], ["Ga", 0.3333, 0.6667, 0.2265], ["Ga", 0.3333, 0.1667, 0.2265], ["Ga", 0.5, 0.5, 0.2265], ["Ga", 0.6667, 0.8333, 0.2265], ["Ga", 0.5, 0.0, 0.2265], ["Ga", 0.6667, 0.3333, 0.2265], ["Ga", 0.8333, 0.6667, 0.2265], ["Ga", 0.8333, 0.1667, 0.2265], ["N", 0.1667, 0.6667, 0.2404], ["N", 0.3333, 1.0, 0.2404], ["N", 0.1667, 0.1667, 0.2404], ["N", 0.3333, 0.5, 0.2404], ["N", 0.5, 0.8333, 0.2404], ["N", 0.5, 0.3333, 0.2404], ["N", 0.6667, 0.6667, 0.2404], ["N", 0.8333, 1.0, 0.2404], ["N", 0.6667, 0.1667, 0.2404], ["N", 0.8333, 0.5, 0.2404], ["N", 0.0, 0.8333, 0.2404], ["N", 1.0, 0.3333, 0.2404], ["H", 0.3333, 1.0, 0.2626], ["H", 0.1667, 0.1667, 0.2626], ["H", 0.3333, 0.5, 0.2626], ["H", 0.5, 0.8333, 0.2626], ["H", 0.6667, 0.6667, 0.2626], ["H", 0.6667, 0.1667, 0.2626], ["H", 0.8333, 0.5, 0.2626], ["H", 0.0, 0.8333, 0.2626], ["H", 1.0, 0.3333, 0.2626], ["Ti", 0.1852, 0.3322, 0.9226], ["Ti", 0.0175, 0.0278, 0.8801], ["O", 0.7994, 0.2156, 0.7624], ["O", 0.5191, 0.4733, 0.7549], ["O", 0.6969, 0.3056, 0.8043], ["N", 0.1689, 0.9967, 0.6977], ["O", 0.7498, 0.4848, 0.8583], ["O", 0.7891, 0.5098, 0.7575], ["O", 0.1301, 0.832, 0.9598], ["O", 0.6683, 0.683, 0.8639], ["Ti", 0.4635, 0.0846, 0.8787], ["Ti", 0.6871, 0.7016, 0.9376], ["O", 0.8624, 0.326, 0.9022], ["Zn", 0.1271, 0.817, 0.8816], ["O", 0.966, 0.6802, 0.8087], ["O", 0.9617, 0.8305, 0.8566], ["Ti", 0.4701, 0.1088, 0.9411], ["O", 0.8437, 0.1843, 0.9611], ["O", 0.6922, 0.3291, 0.6519], ["O", 0.7012, 0.9981, 0.9111], ["O", 0.5287, 0.9807, 0.7419], ["Ti", 0.8035, 0.6471, 0.8771], ["O", 0.9964, 0.0039, 0.9615], ["N", 0.0867, 0.555, 0.8567], ["O", 0.6731, 0.0006, 0.6943], ["O", 0.3391, 0.3387, 0.6958], ["O", 0.6669, 0.78, 0.753], ["Ti", 0.188, 0.5363, 0.7644], ["O", 0.3616, 0.369, 0.9079], ["O", 0.3694, 0.7237, 0.9593], ["N", 0.6349, 0.3035, 0.9554], ["Ti", 0.8507, 0.8786, 0.7429], ["O", 0.9758, 0.4745, 0.652], ["O", 0.6153, 0.9655, 0.7957], ["O", 0.596, 0.8823, 0.8517], ["N", 0.3397, 0.8561, 0.6949], ["O", 0.5584, 0.4284, 0.8126], ["Ti", 0.0161, 0.5074, 0.8941], ["O", 0.1695, 0.876, 0.6505], ["N", 0.3849, 0.5976, 0.7846], ["Zn", 0.9715, 0.6658, 0.7624], ["Ti", 0.3239, 0.0029, 0.6782], ["O", 0.5279, 0.5087, 0.9584], ["O", 0.9508, 0.8287, 0.7655], ["O", 0.2991, 0.9228, 0.8611], ["O", 0.5164, 0.0332, 0.65], ["Zn", 0.9671, 0.6567, 0.9427], ["O", 0.5754, 0.2518, 0.7518], ["O", 0.0364, 0.1554, 0.9125], ["Ti", 0.744, 0.9897, 0.8247], ["O", 0.1128, 0.6361, 0.7472], ["O", 0.6949, 0.8363, 0.652], ["N", 0.8322, 0.6693, 0.6522], ["Ti", 0.3565, 0.529, 0.677], ["N", 0.9532, 0.4828, 0.9569], ["Zn", 0.3332, 0.2723, 0.8654], ["Zn", 0.8593, 0.04, 0.9384], ["O", 0.8148, 0.8149, 0.9097], ["Zn", 0.1568, 0.1664, 0.6947], ["Ti", 0.8169, 0.3187, 0.9425], ["Ti", 0.3145, 0.0006, 0.8228], ["O", 0.132, 0.9742, 0.9048], ["O", 0.6367, 0.1745, 0.8618], ["Ti", 0.0204, 0.8571, 0.6769], ["O", 0.4318, 0.9553, 0.9137], ["O", 0.6681, 0.5374, 0.9108], ["N", 0.321, 0.1289, 0.9578], ["Ti", 0.5926, 0.1029, 0.7706], ["Zn", 0.7266, 0.3771, 0.7236], ["N", 0.5059, 0.4995, 0.654], ["Ti", 0.9238, 0.2248, 0.7349], ["Zn", 0.4402, 0.5081, 0.8125], ["O", 0.6674, 0.8373, 0.9605], ["O", 0.8218, 0.149, 0.6511], ["O", 0.8191, 0.6833, 0.961], ["Zn", 0.7913, 0.1563, 0.8774], ["N", 0.4876, 0.2169, 0.9071], ["N", 0.535, 0.7208, 0.9117], ["Ti", 0.6587, 0.642, 0.6777], ["Ti", 0.6534, 0.1577, 0.6736], ["O", 0.5381, 0.0073, 0.9635], ["N", 0.512, 0.6531, 0.701], ["Ti", 0.8145, 0.9913, 0.6733], ["Ti", 0.1026, 0.6365, 0.8194], ["Ti", 0.8483, 0.5349, 0.6718], ["O", 0.3549, 0.6464, 0.6507], ["O", 0.1558, 0.3481, 0.6509], ["Ti", 0.1413, 0.9912, 0.9442], ["O", 0.8458, 0.1753, 0.8287], ["N", 0.678, 0.4904, 0.6945], ["Ti", 0.6198, 0.3222, 0.8377], ["O", 0.3602, 0.4618, 0.8522], ["O", 0.8501, 0.0083, 0.8668], ["Zn", 0.4398, 0.7903, 0.7965], ["O", 0.8391, 0.9041, 0.8101], ["O", 0.1369, 0.1586, 0.8587], ["N", 0.4229, 0.1836, 0.8461], ["O", 0.3674, 0.6928, 0.738], ["Ti", 0.4835, 0.3348, 0.6778], ["O", 0.1501, 0.9853, 0.8114], ["O", 0.2732, 0.7921, 0.811], ["O", 0.3655, 0.1822, 0.6519], ["Ti", 0.4781, 0.8439, 0.7136], ["Ti", 0.5034, 0.8494, 0.9362], ["Zn", 0.4719, 0.5633, 0.8863], ["Ti", 0.6219, 0.4059, 0.7746], ["Ti", 0.0293, 0.3611, 0.6748], ["O", 0.99, 0.1852, 0.6956], ["Ti", 0.4999, 0.6241, 0.7478], ["O", 0.1638, 0.4681, 0.9049], ["O", 0.9941, 0.68, 0.6943], ["O", 0.1699, 0.5, 0.6947], ["Zn", 0.1711, 0.685, 0.7069], ["Zn", 0.8884, 0.3204, 0.8005], ["O", 0.4373, 0.0605, 0.7936], ["Ti", 0.9696, 0.852, 0.8136], ["O", 0.516, 0.1774, 0.6938], ["O", 0.8481, 0.8547, 0.7006], ["N", 0.9776, 0.6531, 0.9001], ["O", 0.8426, 0.3093, 0.7028], ["Ti", 0.5362, 0.3844, 0.93], ["O", 0.0911, 0.3594, 0.747], ["O", 0.9801, 0.9881, 0.6529], ["N", 0.0721, 0.4863, 0.797], ["Ti", 0.6733, 0.8491, 0.8839], ["O", 0.9155, 0.0605, 0.7463], ["O", 0.1828, 0.346, 0.9603], ["Zn", 0.2085, 0.4862, 0.8571]]}, "structure_after_r2scan": {"lattice_angstrom": [[9.567, 5.524, 0.0], [-9.567, 5.524, 0.0], [0.0, 0.0, 45.874]], "sites_fractional": [["Ga", 0.9993, 0.4977, 0.6114], ["Ga", 0.1681, 0.8365, 0.6113], ["Ga", 0.9999, 0.9984, 0.6124], ["Ga", 0.1674, 0.3331, 0.6108], ["Ga", 0.3362, 0.6641, 0.612], ["Ga", 0.3383, 0.1683, 0.6118], ["Ga", 0.5014, 0.4994, 0.6122], ["Ga", 0.6689, 0.8319, 0.6115], ["Ga", 0.5026, 0.0014, 0.6102], ["Ga", 0.6707, 0.3322, 0.6114], ["Ga", 0.8335, 0.668, 0.6109], ["Ga", 0.8334, 0.1644, 0.6105], ["N", 0.1684, 0.6671, 0.5992], ["N", 0.3355, 0.0008, 0.5972], ["N", 0.1684, 0.1653, 0.5987], ["N", 0.3347, 0.4976, 0.5971], ["N", 0.5021, 0.8333, 0.5982], ["N", 0.5046, 0.3345, 0.5977], ["N", 0.6659, 0.6659, 0.5972], ["N", 0.8348, 0.9988, 0.5973], ["N", 0.6693, 0.1668, 0.5966], ["N", 0.8351, 0.5007, 0.5973], ["N", 0.0013, 0.8342, 0.5972], ["N", 0.9998, 0.3321, 0.5972], ["Ga", 0.167, 0.6668, 0.5556], ["Ga", 0.3336, 0.0004, 0.5549], ["Ga", 0.1668, 0.1662, 0.5556], ["Ga", 0.3339, 0.4997, 0.555], ["Ga", 0.5005, 0.8333, 0.5553], ["Ga", 0.5008, 0.3339, 0.5553], ["Ga", 0.6663, 0.6664, 0.555], ["Ga", 0.8336, 0.9997, 0.555], ["Ga", 0.6672, 0.1671, 0.5546], ["Ga", 0.8333, 0.5001, 0.555], ["Ga", 1.0, 0.8336, 0.555], ["Ga", 0.9999, 0.3332, 0.5548], ["N", 0.0, 0.5, 0.5411], ["N", 0.1667, 0.8333, 0.5411], ["N", 0.0, 0.0, 0.5411], ["N", 0.1667, 0.3333, 0.5411], ["N", 0.3333, 0.6667, 0.5411], ["N", 0.3333, 0.1667, 0.5411], ["N", 0.5, 0.5, 0.5411], ["N", 0.6667, 0.8333, 0.5411], ["N", 0.5, 0.0, 0.5411], ["N", 0.6667, 0.3333, 0.5411], ["N", 0.8333, 0.6667, 0.5411], ["N", 0.8333, 0.1667, 0.5411], ["Ga", 0.0, 0.5, 0.4984], ["Ga", 0.1667, 0.8333, 0.4984], ["Ga", 0.0, 0.0, 0.4984], ["Ga", 0.1667, 0.3333, 0.4984], ["Ga", 0.3333, 0.6667, 0.4984], ["Ga", 0.3333, 0.1667, 0.4984], ["Ga", 0.5, 0.5, 0.4984], ["Ga", 0.6667, 0.8333, 0.4984], ["Ga", 0.5, 0.0, 0.4984], ["Ga", 0.6667, 0.3333, 0.4984], ["Ga", 0.8333, 0.6667, 0.4984], ["Ga", 0.8333, 0.1667, 0.4984], ["N", 0.1667, 0.6667, 0.4844], ["N", 0.3333, 1.0, 0.4844], ["N", 0.1667, 0.1667, 0.4844], ["N", 0.3333, 0.5, 0.4844], ["N", 0.5, 0.8333, 0.4844], ["N", 0.5, 0.3333, 0.4844], ["N", 0.6667, 0.6667, 0.4844], ["N", 0.8333, 1.0, 0.4844], ["N", 0.6667, 0.1667, 0.4844], ["N", 0.8333, 0.5, 0.4844], ["N", 0.0, 0.8333, 0.4844], ["N", 1.0, 0.3333, 0.4844], ["Ga", 0.1667, 0.6667, 0.4418], ["Ga", 0.3333, 1.0, 0.4418], ["Ga", 0.1667, 0.1667, 0.4418], ["Ga", 0.3333, 0.5, 0.4418], ["Ga", 0.5, 0.8333, 0.4418], ["Ga", 0.5, 0.3333, 0.4418], ["Ga", 0.6667, 0.6667, 0.4418], ["Ga", 0.8333, 1.0, 0.4418], ["Ga", 0.6667, 0.1667, 0.4418], ["Ga", 0.8333, 0.5, 0.4418], ["Ga", 0.0, 0.8333, 0.4418], ["Ga", 1.0, 0.3333, 0.4418], ["N", 0.0, 0.5, 0.4278], ["N", 0.1667, 0.8333, 0.4278], ["N", 0.0, 0.0, 0.4278], ["N", 0.1667, 0.3333, 0.4278], ["N", 0.3333, 0.6667, 0.4278], ["N", 0.3333, 0.1667, 0.4278], ["N", 0.5, 0.5, 0.4278], ["N", 0.6667, 0.8333, 0.4278], ["N", 0.5, 0.0, 0.4278], ["N", 0.6667, 0.3333, 0.4278], ["N", 0.8333, 0.6667, 0.4278], ["N", 0.8333, 0.1667, 0.4278], ["Ga", 0.0, 0.5, 0.3852], ["Ga", 0.1667, 0.8333, 0.3852], ["Ga", 0.0, 0.0, 0.3852], ["Ga", 0.1667, 0.3333, 0.3852], ["Ga", 0.3333, 0.6667, 0.3852], ["Ga", 0.3333, 0.1667, 0.3852], ["Ga", 0.5, 0.5, 0.3852], ["Ga", 0.6667, 0.8333, 0.3852], ["Ga", 0.5, 0.0, 0.3852], ["Ga", 0.6667, 0.3333, 0.3852], ["Ga", 0.8333, 0.6667, 0.3852], ["Ga", 0.8333, 0.1667, 0.3852], ["N", 0.1667, 0.6667, 0.3712], ["N", 0.3333, 1.0, 0.3712], ["N", 0.1667, 0.1667, 0.3712], ["N", 0.3333, 0.5, 0.3712], ["N", 0.5, 0.8333, 0.3712], ["N", 0.5, 0.3333, 0.3712], ["N", 0.6667, 0.6667, 0.3712], ["N", 0.8333, 1.0, 0.3712], ["N", 0.6667, 0.1667, 0.3712], ["N", 0.8333, 0.5, 0.3712], ["N", 0.0, 0.8333, 0.3712], ["N", 1.0, 0.3333, 0.3712], ["H", 0.3333, 1.0, 0.349], ["H", 0.1667, 0.1667, 0.349], ["H", 0.3333, 0.5, 0.349], ["H", 0.5, 0.8333, 0.349], ["H", 0.6667, 0.6667, 0.349], ["H", 0.6667, 0.1667, 0.349], ["H", 0.8333, 0.5, 0.349], ["H", 0.0, 0.8333, 0.349], ["H", 1.0, 0.3333, 0.349], ["Ga", 0.9944, 0.4969, 0.9978], ["Ga", 0.1631, 0.8315, 0.0004], ["Ga", 0.9968, 0.0, 0.0021], ["Ga", 0.1671, 0.335, 0.9999], ["Ga", 0.3351, 0.672, 0.9981], ["Ga", 0.3301, 0.1627, 0.9991], ["Ga", 0.4996, 0.5006, 0.9989], ["Ga", 0.6645, 0.8337, 0.0013], ["Ga", 0.5039, 0.9997, 0.003], ["Ga", 0.6604, 0.332, 0.998], ["Ga", 0.8294, 0.6676, 0.0011], ["Ga", 0.8329, 0.1694, 0.0016], ["N", 0.1637, 0.6641, 0.0124], ["N", 0.3322, 0.9967, 0.0142], ["N", 0.1666, 0.1676, 0.014], ["N", 0.3346, 0.5042, 0.0126], ["N", 0.4996, 0.832, 0.0154], ["N", 0.495, 0.3317, 0.0132], ["N", 0.6631, 0.6666, 0.0145], ["N", 0.8309, 0.0012, 0.0144], ["N", 0.6679, 0.1715, 0.015], ["N", 0.828, 0.4988, 0.0135], ["N", 0.9978, 0.8333, 0.0149], ["N", 0.0017, 0.3359, 0.014], ["Ga", 0.1662, 0.6658, 0.0557], ["Ga", 0.3328, 0.9996, 0.0566], ["Ga", 0.1675, 0.1675, 0.0565], ["Ga", 0.3341, 0.5012, 0.0557], ["Ga", 0.4996, 0.8325, 0.0572], ["Ga", 0.4998, 0.3332, 0.0559], ["Ga", 0.666, 0.6663, 0.0567], ["Ga", 0.8328, 0.0002, 0.057], ["Ga", 0.6672, 0.1684, 0.057], ["Ga", 0.8324, 0.4992, 0.0559], ["Ga", 0.9997, 0.8329, 0.057], ["Ga", 0.0008, 0.3345, 0.0564], ["N", 0.0, 0.5, 0.0706], ["N", 0.1667, 0.8333, 0.0706], ["N", 0.0, 0.0, 0.0706], ["N", 0.1667, 0.3333, 0.0706], ["N", 0.3333, 0.6667, 0.0706], ["N", 0.3333, 0.1667, 0.0706], ["N", 0.5, 0.5, 0.0706], ["N", 0.6667, 0.8333, 0.0706], ["N", 0.5, 0.0, 0.0706], ["N", 0.6667, 0.3333, 0.0706], ["N", 0.8333, 0.6667, 0.0706], ["N", 0.8333, 0.1667, 0.0706], ["Ga", 0.0, 0.5, 0.1132], ["Ga", 0.1667, 0.8333, 0.1132], ["Ga", 0.0, 0.0, 0.1132], ["Ga", 0.1667, 0.3333, 0.1132], ["Ga", 0.3333, 0.6667, 0.1132], ["Ga", 0.3333, 0.1667, 0.1132], ["Ga", 0.5, 0.5, 0.1132], ["Ga", 0.6667, 0.8333, 0.1132], ["Ga", 0.5, 0.0, 0.1132], ["Ga", 0.6667, 0.3333, 0.1132], ["Ga", 0.8333, 0.6667, 0.1132], ["Ga", 0.8333, 0.1667, 0.1132], ["N", 0.1667, 0.6667, 0.1272], ["N", 0.3333, 1.0, 0.1272], ["N", 0.1667, 0.1667, 0.1272], ["N", 0.3333, 0.5, 0.1272], ["N", 0.5, 0.8333, 0.1272], ["N", 0.5, 0.3333, 0.1272], ["N", 0.6667, 0.6667, 0.1272], ["N", 0.8333, 1.0, 0.1272], ["N", 0.6667, 0.1667, 0.1272], ["N", 0.8333, 0.5, 0.1272], ["N", 0.0, 0.8333, 0.1272], ["N", 1.0, 0.3333, 0.1272], ["Ga", 0.1667, 0.6667, 0.1698], ["Ga", 0.3333, 1.0, 0.1698], ["Ga", 0.1667, 0.1667, 0.1698], ["Ga", 0.3333, 0.5, 0.1698], ["Ga", 0.5, 0.8333, 0.1698], ["Ga", 0.5, 0.3333, 0.1698], ["Ga", 0.6667, 0.6667, 0.1698], ["Ga", 0.8333, 1.0, 0.1698], ["Ga", 0.6667, 0.1667, 0.1698], ["Ga", 0.8333, 0.5, 0.1698], ["Ga", 0.0, 0.8333, 0.1698], ["Ga", 1.0, 0.3333, 0.1698], ["N", 0.0, 0.5, 0.1838], ["N", 0.1667, 0.8333, 0.1838], ["N", 0.0, 0.0, 0.1838], ["N", 0.1667, 0.3333, 0.1838], ["N", 0.3333, 0.6667, 0.1838], ["N", 0.3333, 0.1667, 0.1838], ["N", 0.5, 0.5, 0.1838], ["N", 0.6667, 0.8333, 0.1838], ["N", 0.5, 0.0, 0.1838], ["N", 0.6667, 0.3333, 0.1838], ["N", 0.8333, 0.6667, 0.1838], ["N", 0.8333, 0.1667, 0.1838], ["Ga", 0.0, 0.5, 0.2265], ["Ga", 0.1667, 0.8333, 0.2265], ["Ga", 0.0, 0.0, 0.2265], ["Ga", 0.1667, 0.3333, 0.2265], ["Ga", 0.3333, 0.6667, 0.2265], ["Ga", 0.3333, 0.1667, 0.2265], ["Ga", 0.5, 0.5, 0.2265], ["Ga", 0.6667, 0.8333, 0.2265], ["Ga", 0.5, 0.0, 0.2265], ["Ga", 0.6667, 0.3333, 0.2265], ["Ga", 0.8333, 0.6667, 0.2265], ["Ga", 0.8333, 0.1667, 0.2265], ["N", 0.1667, 0.6667, 0.2404], ["N", 0.3333, 1.0, 0.2404], ["N", 0.1667, 0.1667, 0.2404], ["N", 0.3333, 0.5, 0.2404], ["N", 0.5, 0.8333, 0.2404], ["N", 0.5, 0.3333, 0.2404], ["N", 0.6667, 0.6667, 0.2404], ["N", 0.8333, 1.0, 0.2404], ["N", 0.6667, 0.1667, 0.2404], ["N", 0.8333, 0.5, 0.2404], ["N", 0.0, 0.8333, 0.2404], ["N", 1.0, 0.3333, 0.2404], ["H", 0.3333, 1.0, 0.2626], ["H", 0.1667, 0.1667, 0.2626], ["H", 0.3333, 0.5, 0.2626], ["H", 0.5, 0.8333, 0.2626], ["H", 0.6667, 0.6667, 0.2626], ["H", 0.6667, 0.1667, 0.2626], ["H", 0.8333, 0.5, 0.2626], ["H", 0.0, 0.8333, 0.2626], ["H", 1.0, 0.3333, 0.2626], ["Ti", 0.1846, 0.3286, 0.9222], ["Ti", 0.0171, 0.0261, 0.88], ["O", 0.8019, 0.2154, 0.7626], ["O", 0.5222, 0.473, 0.7552], ["O", 0.6968, 0.3004, 0.804], ["N", 0.1709, 0.9982, 0.6978], ["O", 0.7472, 0.4794, 0.8588], ["O", 0.7913, 0.5077, 0.7579], ["O", 0.1287, 0.8316, 0.96], ["O", 0.6655, 0.678, 0.8638], ["Ti", 0.4631, 0.0824, 0.8789], ["Ti", 0.6857, 0.6979, 0.9376], ["O", 0.8609, 0.3245, 0.9024], ["Zn", 0.1242, 0.815, 0.8815], ["O", 0.9688, 0.68, 0.8087], ["O", 0.9624, 0.8301, 0.8566], ["Ti", 0.4705, 0.1067, 0.9415], ["O", 0.8401, 0.1822, 0.9611], ["O", 0.6909, 0.3261, 0.6519], ["O", 0.6985, 0.9933, 0.9114], ["O", 0.5299, 0.9757, 0.7429], ["Ti", 0.7996, 0.6423, 0.8774], ["O", 0.9963, 0.0036, 0.9616], ["N", 0.078, 0.5436, 0.8558], ["O", 0.6715, 0.9974, 0.6941], ["O", 0.3401, 0.3396, 0.696], ["O", 0.6669, 0.7822, 0.7525], ["Ti", 0.191, 0.5383, 0.7638], ["O", 0.3612, 0.3649, 0.9076], ["O", 0.3693, 0.7229, 0.9593], ["N", 0.6332, 0.3004, 0.9557], ["Ti", 0.8519, 0.8794, 0.7429], ["O", 0.9737, 0.4722, 0.6519], ["O", 0.6201, 0.9704, 0.7965], ["O", 0.5977, 0.8788, 0.8509], ["N", 0.3419, 0.857, 0.6955], ["O", 0.5593, 0.4249, 0.8125], ["Ti", 0.014, 0.5048, 0.8936], ["O", 0.1719, 0.8767, 0.6508], ["N", 0.3904, 0.6015, 0.7849], ["Zn", 0.9726, 0.6659, 0.7626], ["Ti", 0.3268, 0.0025, 0.6785], ["O", 0.529, 0.5078, 0.9586], ["O", 0.9506, 0.8283, 0.7655], ["O", 0.2973, 0.9213, 0.8615], ["O", 0.5152, 0.0311, 0.65], ["Zn", 0.9662, 0.6544, 0.9425], ["O", 0.5774, 0.2496, 0.7517], ["O", 0.0349, 0.152, 0.9126], ["Ti", 0.7496, 0.9924, 0.8252], ["O", 0.1165, 0.6402, 0.7472], ["O", 0.6943, 0.8324, 0.652], ["N", 0.8335, 0.6684, 0.652], ["Ti", 0.3582, 0.5298, 0.6774], ["N", 0.952, 0.4801, 0.9572], ["Zn", 0.331, 0.2699, 0.8637], ["Zn", 0.8567, 0.0367, 0.9384], ["O", 0.812, 0.8102, 0.9093], ["Zn", 0.1581, 0.167, 0.6956], ["Ti", 0.816, 0.3174, 0.9425], ["Ti", 0.3141, 0.9959, 0.8227], ["O", 0.1324, 0.9734, 0.9047], ["O", 0.6361, 0.1699, 0.8615], ["Ti", 0.0235, 0.8588, 0.677], ["O", 0.4308, 0.9532, 0.914], ["O", 0.6666, 0.5351, 0.9109], ["N", 0.3201, 0.1279, 0.9577], ["Ti", 0.5942, 0.1024, 0.7714], ["Zn", 0.7265, 0.3765, 0.7236], ["N", 0.5042, 0.4984, 0.654], ["Ti", 0.9243, 0.2251, 0.7348], ["Zn", 0.4456, 0.5098, 0.8125], ["O", 0.6675, 0.835, 0.9604], ["O", 0.8217, 0.1468, 0.6512], ["O", 0.8195, 0.6832, 0.961], ["Zn", 0.7917, 0.1547, 0.8777], ["N", 0.4929, 0.2157, 0.9075], ["N", 0.5337, 0.7176, 0.9116], ["Ti", 0.6582, 0.6403, 0.6773], ["Ti", 0.6532, 0.1566, 0.6737], ["O", 0.5379, 0.0058, 0.9636], ["N", 0.5155, 0.6522, 0.7005], ["Ti", 0.8137, 0.9865, 0.6738], ["Ti", 0.1045, 0.6355, 0.8195], ["Ti", 0.8503, 0.5357, 0.672], ["O", 0.3542, 0.646, 0.6509], ["O", 0.1539, 0.3438, 0.6507], ["Ti", 0.14, 0.9902, 0.944], ["O", 0.8527, 0.1783, 0.8296], ["N", 0.6786, 0.4893, 0.6943], ["Ti", 0.6202, 0.317, 0.8379], ["O", 0.3572, 0.4586, 0.8519], ["O", 0.8484, 0.0064, 0.8673], ["Zn", 0.4465, 0.7917, 0.7983], ["O", 0.8414, 0.9048, 0.8102], ["O", 0.1337, 0.1579, 0.8584], ["N", 0.4232, 0.1807, 0.8463], ["O", 0.3659, 0.6839, 0.7368], ["Ti", 0.4825, 0.3334, 0.6776], ["O", 0.1516, 0.9847, 0.8117], ["O", 0.2771, 0.7923, 0.812], ["O", 0.3668, 0.1832, 0.6517], ["Ti", 0.4806, 0.8436, 0.7142], ["Ti", 0.5033, 0.848, 0.9358], ["Zn", 0.4658, 0.5596, 0.8862], ["Ti", 0.6232, 0.403, 0.7748], ["Ti", 0.0277, 0.3573, 0.6745], ["O", 0.9899, 0.1835, 0.6956], ["Ti", 0.5014, 0.6227, 0.7485], ["O", 0.1619, 0.4625, 0.9039], ["O", 0.9967, 0.6814, 0.6939], ["O", 0.1674, 0.4972, 0.6942], ["Zn", 0.1723, 0.6824, 0.7066], ["Zn", 0.8908, 0.3205, 0.8008], ["O", 0.4376, 0.0604, 0.7935], ["Ti", 0.971, 0.8514, 0.8139], ["O", 0.514, 0.174, 0.6937], ["O", 0.8498, 0.8568, 0.7005], ["N", 0.976, 0.6503, 0.9002], ["O", 0.8396, 0.3044, 0.7028], ["Ti", 0.5342, 0.3814, 0.93], ["O", 0.0923, 0.361, 0.7468], ["O", 0.9794, 0.9864, 0.6528], ["N", 0.0749, 0.4872, 0.7964], ["Ti", 0.6722, 0.8449, 0.8836], ["O", 0.9177, 0.061, 0.7465], ["O", 0.1823, 0.3432, 0.96], ["Zn", 0.1985, 0.4719, 0.8565]]}, "definitions": "The barrier for holes is the channel's valence edge less the insulator's, and that for electrons is the insulator's conduction edge less the channel's. By our own rule, the glass's valence edge passes over one filled level for every 20 anions, which in oxides usually puts it 0.2 to 0.7 eV under the highest, and with nitrogen can put it further. Its conduction edge passes over up to as many empty levels that are spread over fewer than ten atoms.", "run_times": ["r²SCAN and HSE06 on the channel's crystal (4 atoms): 11 s on 16 vCPUs (Intel Xeon).", "melt, quench and vibrations of the glass with PET-MAD, 6 runs (112 atoms): 2,513 to 3,206 s each on 4 vCPUs (AMD EPYC).", "r²SCAN relaxation of the glass in the DFT code, 6 runs (112 atoms): 380 to 791 s each on 16 vCPUs (Intel Xeon).", "levels of the glass in the DFT code, once with HSE06 and twice with dielectric-dependent PBE0, 6 runs (112 atoms): 504 to 1,305 s each on 16 vCPUs (Intel Xeon).", "melt and quench of the insulator on the channel with PET-MAD, 10 runs (296 atoms): 675 to 3,005 s each on 16 vCPUs (AMD EPYC, Intel Xeon).", "r²SCAN relaxation of the stack in the DFT code, 10 runs (386 atoms): 637 to 1,239 s each on 16 vCPUs (Intel Xeon)."]}